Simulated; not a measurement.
{"formula": "BaCaAg", "space_group": "I4mm", "property": "plasma frequency and Fermi velocity", "method": {"name": "r²SCAN", "program": "The DFT code and BoltzTraP2 26.3.1", "known_error": "In our tests on 28 metals, its plasma frequencies missed the measured ones by 13% in the median and were mostly too high, most of all in the magnets Fe and FeSn, at 1.7 and 2.6 times the measured."}, "notes": ["BoltzTraP2 interpolated the bands from 180 irreducible k-points. The sums over the Fermi surface are at 300 K, without spin–orbit coupling. The plasma frequency is Drude's, unscreened. All electrons are taken to have one mean free path λ, which isn't calculated. Correlations that make electrons heavier are left out.", "These are the figures of the magnetic order that is given, and can change much with that order."], "values": {"plasma_frequency_eV": 3.44, "rms_fermi_velocity_1e5_m_per_s": 4.89, "resistivity_times_mean_free_path_1e-16_ohm_m2": 21.9, "lowest_plasma_frequency_eV": 2.85, "highest_plasma_frequency_eV": 3.7, "resistivity_times_mean_free_path_along_best_axis_1e-16_ohm_m2": 18.9, "resistivity_times_mean_free_path_along_worst_axis_1e-16_ohm_m2": 32.1, "spin_polarisation_of_current_percent": -8}, "structure": {"cell": {"a": 3.931, "c": 14.258}, "sites": [["Ba", "2a", 0, 0, 0], ["Ca", "2a", 0, 0, 0.2619], ["Ag", "2a", 0, 0, 0.6521]], "relaxed_in": "r²SCAN", "starting_structure": "a calculated one from the Alexandria database"}, "ground_state": {"method": "r²SCAN", "program": "dft", "energy_above_hull_meV_per_atom": null, "magnetic_order": "ferrimagnetic"}, "notes_on_the_results": {"notes": ["The plasma frequency is 3.70 eV in the ab plane and 2.85 along c, with a root mean square of 3.44.", "The resistivity times λ is 18.9 × 10⁻¹⁶ Ω m² in the ab plane and 32.1 along c, with a harmonic mean of 21.9.", "The mean plasma frequency is 2.33 eV for the majority spin and 2.52 eV for the minority spin, which add in squares. In these sums the two spins have 0.40 and 0.30 states per eV and atom, with root-mean-square velocities of 4.39 and 5.50 × 10⁵ m/s. With one relaxation time, the current's spin polarisation is 8%, in favour of the minority spin.", "The remaining notes are on the crystal's structure and ground state.", "The spin density's absolute value adds up to 0.66 μB per formula unit, and the moments within atomic spheres, without their signs, to 0.07. Before it's relaxed, this state lies 4.9 meV per atom below the one without spin, and 4.8 on a finer k-mesh. DFT often gives a metal weak moments that the real one lacks, so this one's may not be real.", "The energy above the hull has no value, since the competing phases weren't searched for spins that no one atom holds, which could lower them too. Another structure of this formula, one from Alexandria in space group P2_1/c, lies 18 meV per atom below the crystal's state without spin."]}, "run_times": {"this_property": ["r²SCAN single point with band energies, 3 runs (3 atoms, 1,944 k-points, spin-polarised): from 2.3 min (bands at 320 k-points) to 3.3 min (bands at 180 k-points) on 4 vCPUs (Intel Xeon), summing to 8.4 min.", "BoltzTraP2, band interpolation and Boltzmann transport, 2 runs (3 atoms, 6 bands): 12 s (87 irreducible k-points) and 12 s (180 irreducible k-points) on 4 vCPUs (AMD EPYC).", "Together these used 35 vCPU-minutes."]}}